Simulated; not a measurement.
{"formula": "PdSnS", "space_group": "P2_13", "property": "infrared spectrum", "method": {"name": "r²SCAN, from the harmonic vibrations at Γ and the Born charges", "program": "dft", "known_error": "In our tests of r²SCAN on 200 measured infrared and Raman lines of 41 crystals, half of the frequencies were within 1.6% and nine in ten within 7%, soft ones worst, but no intensity was compared with a measurement."}, "notes": ["By symmetry, the optical modes are 3A + 3E, seen in Raman spectra alone; and 8T, seen in both Raman and infrared spectra.", "Only a few kinds of bond are examined in naming a mode's motion, so it may also stretch others.", "The lines are at their harmonic, transverse frequencies. Stability away from Γ wasn't calculated. Intensities are areas, averaged over directions and for a mole of the formula as it's written. A relative one has the largest as 100, and is null where symmetry forbids the line. Only the main shares of the kinetic energy are given.", "The values leave out spin–orbit coupling."], "caution": "Some of these results are doubtful; see the notes after them.", "structure": {"cell": {"a": 6.172}, "sites": [["Pd", "4a", 0.0109, 0.0109, 0.0109], ["Sn", "4a", 0.3845, 0.3845, 0.3845], ["S", "4a", 0.6215, 0.6215, 0.6215]], "relaxed_in": "r²SCAN", "starting_structure": "a calculated one, made by putting other elements into a structure from the Materials Project or the Crystallography Open Database and relaxing it with the learned potential PET-OMat"}, "values": {"infrared_active_lines": 8, "strongest_line_cm-1": null}, "ground_state": {"method": "r²SCAN", "program": "dft", "energy_above_hull_meV_per_atom": 0, "magnetic_order": "none"}, "notes_on_the_results": {"notes": ["In r²SCAN the gap is only 0.21 eV, under the 0.3 eV that we ask of an infrared spectrum. So the spectrum's numbers are only as calculated, and none but the number of lines counts as a value.", "The Born charges, as means over directions and each element's atoms, are −2.04 for Pd, 4.23 for Sn and −2.19 for S. A line's dipole needn't follow from the mean Born charges, since their principal values run from −3.62 to −1.25 for Pd and from −2.62 to −1.31 for S. A flat surface's strongest phonon polariton, at which the permittivity is −1, lies at 201 cm⁻¹, and most of its motion is that of lines of higher frequency than the one at 166 cm⁻¹.", "The remaining notes are on the crystal's structure and ground state.", "Learned potentials relaxed some other structures of this formula and put them higher, and DFT didn't calculate them, so one may still be lower.", "In r²SCAN, a gap as narrow as this crystal's is often half the real one, or less."]}, "run_times": {"this_property": ["r²SCAN DFPT Γ-point phonons, permittivity and Born charges with their ground state (12 atoms, 250 k-points, 686-point k-mesh for the density and further k-points of its own for the field's response): 9 s on one H100 GPU."]}}